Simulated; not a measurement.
{"formula": "Zr5In3", "space_group": "Fmmm", "property": "magnetic ground state among collinear orders", "method": {"name": "r²SCAN", "program": "dft", "known_error": "On metals with no moment on V to Ni or in an f shell in our tests, it told rightly whether a magnet has a net moment or is an antiferromagnet in 4 of 7, gave moments to 7 of 18 that have no magnetic order, and made weak magnets' moments several times too large. Its competing phases and elements may have used any of our builds. Put on one zero, their energies agreed within 0.13 meV per atom in nine of ten, but about one magnetic run in fifty ended in another state."}, "notes": ["The moments are spins alone, and a site's is that within a sphere whose radius is about 0.4 of its atom's shortest bond.", "A label such as Zr1 counts that element's sites, in the structure's order."], "caution": "Some of these results are doubtful; see the notes after them.", "structure": {"cell": {"a": 6.558, "b": 8.284, "c": 13.163}, "sites": [["Zr", "4a", 0, 0, 0], ["Zr", "16j", 0.25, 0.25, 0.1248], ["In", "4b", 0, 0, 0.5], ["In", "8i", 0, 0, 0.2442]], "relaxed_in": "r²SCAN", "starting_structure": "a calculated one from the Alexandria database"}, "values": {"magnetic_order": "antiferromagnetic", "kind_of_order_is_decided_in_this_method": false, "net_moment_μB_per_formula_unit": 0.0, "site_moments_μB": {"Zr1": [0.44, -0.44]}, "list_of_orders": [{"order": "the ground state's order (spins opposed in half of the Zr1–Zr1 pairs at 5.28 Å, all at 6.56 Å and half at 7.35 Å)", "energy_meV_per_magnetic_atom": -2.0}, {"order": "parallel spins", "energy_meV_per_magnetic_atom": 0}, {"order": "spins opposed in half of the Zr1–Zr1 pairs at 5.28 Å, none at 6.56 Å and half at 7.35 Å (0.2 μB on Zr)", "energy_meV_per_magnetic_atom": 6.0}, {"order": "spins opposed in all of the Zr1–Zr1 pairs at 5.28 Å, none at 6.56 Å and none at 7.35 Å (0.2 μB on Zr)", "energy_meV_per_magnetic_atom": 8.5}]}, "ground_state": {"method": "r²SCAN", "program": "dft", "energy_above_hull_meV_per_atom": 66}, "notes_on_the_results": {"notes": ["By their coarse meshes of k-points, the list's energies can be several meV off.", "The crystal lies 66 meV per atom above another structure of this formula, one built by analogy with a form of Zr₅Al₃, in space group I4/mcm.", "The magnetic order is undecided, since the lowest states are too close to rank with confidence. One of them has a net moment of 0.8 μB per formula unit, and the values are for another. Spins are opposed in half of the Zr1–Zr1 pairs at 5.28 Å and in all at 6.56 Å. The spins form alternating (111) layers, 4.8 Å apart. DFT often gives a metal weak moments that the real one lacks, so this one's may not be real.", "This is the lowest state found from seven collinear starts. The list's distances and energies, per magnetic atom, are from rougher runs with fewer k-points, on the structure relaxed from parallel spins. With the full k-points, and relaxed only where that promised a gain, this state lies 2.0 meV per magnetic atom below parallel spins. Relaxing this order promised next to no gain, so its structure is the one to which the parallel start relaxed. The list leaves out further states, from +8.8 up. The atoms that count as magnetic here are 1/5 of the Zr."]}}